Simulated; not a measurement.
{"formula": "Sn6As2TeS3", "space_group": "C2/m", "property": "Bader charges", "method": {"name": "r²SCAN+rVV10, with Bader's analysis of the density", "program": "our DFT code", "known_error": "In our tests on over 100 crystals, our DFT code's and VASP's mean charges of an element differed by 0.01 e in the median, and by about 0.3 e at most, in perchlorates, where our DFT code's match a calculation with all the electrons."}, "notes": ["Sites are numbered by element in the order of the structure's list, and are given only where an element's atoms differ by 0.05 e or more.", "A Bader charge is not an oxidation state: in a salt it's usually smaller, and in an alloy it also counts how the atoms share the space.", "Our own script averages the atoms' charges, and gives any maximum of the density on a bond between two like atoms of a non-metal or metalloid to those atoms.", "Electrons between the atoms, as in an electride, count as an atom's unless the density has a maximum there.", "The values leave out spin–orbit coupling."], "caution": "The crystal's structure or ground state is in some doubt; see the notes after the results.", "values": {"mean_charges_e": {"Sn": 0.87, "As": -0.8, "Te": -0.65, "S": -0.99}, "charges_of_unlike_sites_e": {"Sn1": 1.0, "Sn2": 0.67, "Sn3": 0.94}, "mean_basin_volumes_Å3": {"Sn": 22.6, "As": 26.7, "Te": 35.6, "S": 25.6}}, "structure": {"cell": {"a": 17.464, "b": 4.062, "c": 8.574, "beta": 97.46}, "sites": [["Sn", "4i", 0.165, 0, 0.568], ["Sn", "4i", 0.1912, 0, 0.0972], ["Sn", "4i", 0.4928, 0, 0.7331], ["As", "4i", 0.3255, 0, 0.689], ["Te", "2a", 0, 0, 0], ["S", "2c", 0, 0, 0.5], ["S", "4i", 0.353, 0, 0.2359]], "relaxed_in": "r²SCAN+rVV10", "starting_structure": "a calculated one from the Alexandria database"}, "ground_state": {"method": "r²SCAN+rVV10", "program": "our DFT code", "energy_above_hull_meV_per_atom": 89, "magnetic_order": "none"}, "notes_on_the_results": {"notes": ["The remaining notes are on the crystal's structure and ground state.", "The crystal's relaxation moved far from the starting structure."]}, "run_times": {"this_property": ["Our DFT code, r²SCAN+rVV10 single point with Bader charges (12 atoms, 360 k-points): 24 s on 16 vCPUs (AMD EPYC)."]}}